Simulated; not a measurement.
{"formula": "BaSrAgIn", "space_group": "Amm2", "property": "orbital make-up of the electronic states", "method": {"name": "r²SCAN, with Löwdin's projections of the states", "program": "our DFT code", "known_error": "In our tests on 61 crystals, our DFT code and VASP agreed within 0.05 eV on a centre and 1 point on a share nine times in ten, but another choice of orbitals often changes a share by 10 to 60% of itself, and typically moves a centre by 0.1 eV, or by 0.3 for an early metal's d and 0.7 for a metal's p."}, "notes": ["Our DFT code projects the states on free atoms' orbitals, made orthogonal by Löwdin's method, and our own script averages over energy, so counts and shares are approximate.", "A shell's centre is the mean energy of the middle 80% of its filled states, over all its element's atoms, and its marks are the means around their 10% and 90% points. Its count includes its share of the bonds, so a formally empty shell has one too.", "Energies are from the Fermi level, and states are counted down to −12 eV, or −17 for Ba 5p, In 5s and In 5p. A shell may have gaps between its marks, so its centre is a mean and needn't be a level. Weight in a distant band can pull a mark far out, and the centre too.", "Densities of states are of both spins, and are converged to about 5%, except beside narrow peaks and in dips. Those at the Fermi level are averaged over about 0.1 eV, so beside a steep edge they take in its tail.", "The rest of the states lies in shells that aren't named, such as most elements' outer s, or in no orbital, as between the atoms. Most metals' empty p shells aren't projected on, so their neighbours' counts and shares take in part of that weight.", "The empty d shells of Ba and Sr are projected on for the shares, and not for the counts.", "The d shells of Ba and Sr are wide enough to take in part of the neighbours' states, so their weight at the Fermi level can be too high.", "These states are calculated without spin–orbit coupling, which would split Ba 5p and In 5p."], "structure": {"cell": {"a": 5.009, "b": 4.629, "c": 12.721}, "sites": [["Ba", "2a", 0, 0, 0], ["Sr", "2b", 0.5, 0, 0.283], ["Ag", "2b", 0.5, 0, 0.5937], ["In", "2a", 0, 0, 0.713]], "relaxed_in": "r²SCAN", "starting_structure": "a calculated one from the Alexandria database"}, "values": {"filled_shells": {"Ba 5p": {"electrons_per_atom": 6.0, "centre_eV": -14.26, "lower_mark_eV": -14.5, "upper_mark_eV": -14.2}, "Ag 4d": {"electrons_per_atom": 9.9, "centre_eV": -4.87, "lower_mark_eV": -5.1, "upper_mark_eV": -4.6}, "In 5s": {"electrons_per_atom": 1.7, "centre_eV": -5.26, "lower_mark_eV": -6.3, "upper_mark_eV": -2.1}, "In 5p": {"electrons_per_atom": 3.1, "centre_eV": -1.23, "lower_mark_eV": -3.6, "upper_mark_eV": -0.2}}, "states_at_the_fermi_level_per_eV_per_atom": 0.81, "mean_states_per_eV_per_atom_in_ranges_from_the_fermi_level": {"−1.5 to 0 eV": 0.6, "−0.3 to 0 eV": 0.83, "0 to 0.3 eV": 0.95, "0 to 1.5 eV": 0.91}, "shares_at_the_fermi_level_percent": {"In 5p": 36, "Ba 5d": 26, "Sr 4d": 21, "Ag 4d": 1, "In 5s": 1, "the rest": 15}, "states_at_the_fermi_level_per_eV_per_atom_of_its_element": {"Ba 5d": 0.85, "Sr 4d": 0.67, "Ag 4d": 0.042, "In 5s": 0.021, "In 5p": 1.17}}, "ground_state": {"method": "r²SCAN", "program": "our DFT code", "energy_above_hull_meV_per_atom": 75, "magnetic_order": "none"}, "notes_on_the_results": {"notes": ["Within 1.5 eV of the Fermi level the density of states, per eV and atom and averaged over about 0.1 eV, is highest (1.07) at +1.05 eV. Within 1.5 eV of the Fermi level it is lowest (0.45) at the lower end of that range."]}, "run_times": {"this_property": ["Our DFT code, r²SCAN single point with density of states, 2 runs (4 atoms, 448 k-points, 2,925-point k-mesh for the density of states): 30 to 31 s each on 16 vCPUs (AMD EPYC).", "Of these, the runs added for the analysis of the shells (methods run: r²SCAN) used 8.3 vCPU-minutes.", "Of these, the runs added for the analysis of the Fermi level (methods run: r²SCAN) used 8.0 vCPU-minutes.", "A calculation may also rest on runs that weren't added for it."]}}